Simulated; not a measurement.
{"fragment": "Al(CH3)", "formula": "AlCH3", "face": "Rh(111)", "about": "Part of a network of reactions for the thermal atomic layer deposition of Rh on itself. The slab was cut from the crystal at rev-vdW-DF2's lattice (a = 3.811 Å), and is 6.6 Å thick, with its lowest 50% of atoms held. In rev-vdW-DF2's tests of this slab with Cl, CO and an adatom, a finer k-mesh than the energies' moved an energy of adsorption by up to 0.01 eV (0.6%), a wider cell (where the site was the same) by 0.04 eV (2.1%), and more held layers by 0.06 eV (3.0%), where the percentages are of those energies' mean size. The clean slab has no moment in rev-vdW-DF2, but r²SCAN+rVV10 has a magnetic state that is 3 meV an atom lower, which isn't used.", "method": "Plane-wave PAW DFT. rev-vdW-DF2 made the structures and vibrations, from starts that learned potentials proposed, and r²SCAN+rVV10, optB88-vdW and RPBE are single points on those structures. optB88-vdW is close kin to rev-vdW-DF2, so their agreement shows little, and RPBE has no dispersion, so it binds large fragments too weakly. A star marks what is adsorbed. Each fragment is alone in its cell on a clean face, where a film that grows is crowded and rough. Energies are electronic, with no zero-point energy unless they say so. The slab is Rh64, with its lowest 32 atoms held, in a cell of 1.01 nm² by 25 Å, with a dipole correction. Its k-mesh is 2×2 shifted for structures and 3×3 shifted for energies, which are extrapolated from a Gaussian smearing of 0.2 eV. Each energy had a search for lower electronic states. rev-vdW-DF2's also tested for a magnet, and the other methods have spin only where it found one. Free molecules and solids were relaxed in rev-vdW-DF2 too, in cells and meshes of their own, and each method has one cutoff for them and the slab. Atoms count as bonded within 1.22 times the sum of their covalent radii plus 0.1 Å, and hollows of different stacking aren't told apart. Wavenumbers are with the slab held still, so by the reduced mass the stretch of a bond to one of its atoms is too low, by up to about half where that atom is much the lighter.", "search": "The learned potential PET-MAD relaxed 40 starts, which were made by docking it at random sites. It then tried 16 changes to the lowest. Another learned potential relaxed 96 more starts. DFT relaxed 2 of the proposed structures.", "known_errors": ["Against 9 binding energies of H, O and small molecules on Ru, Rh and Ir, derived from measurements, the mean absolute error was 0.33 eV (29% of the mean size) in rev-vdW-DF2, 0.49 (43%) in r²SCAN+rVV10, 0.33 (29%) in optB88-vdW and 0.29 (25%) in RPBE. In rev-vdW-DF2, all of them were too strong. RPBE's error is mostly that of NH₃ and two alkanes, which it binds too weakly or not at all. In rev-vdW-DF2, 7 differences between them of over 0.2 eV (0.61 on average) were 25% off, and 100% had the right sign. So rev-vdW-DF2 missed our pass mark (0.2 eV and 25%, with differences under 50% off and 85% right in sign). Trends between faces are barely tested. No measured case had a halogen, a precursor or a large ligand, or was on Mo or a compound.", "In all 26 whole reactions that were checked against tabulated enthalpies (of metal halides, carbonyls and RuO₄), all four methods put the way from the gaseous precursor to the film too far uphill, by a mean 1.6 to 1.9 eV a molecule (47% to 57% of the mean size). Their spread doesn't show this error, and how it's shared among the steps is unknown.", "A random 75 early fragments were searched again, about three times as hard and from another seed. In rev-vdW-DF2 that found a state over 0.1 eV lower (3% of a mean formation energy) in 6 of them, by at most 0.8 eV. The larger ones among them had had about 50 to 65 starts on PET-MAD, where later ones have 112."], "formation_energy_eV": {"reaction": "Al(solid) + CH4(g) → Al(CH3)* + 0.5 H2(g)", "rev-vdW-DF2": -1.35, "r²SCAN+rVV10": -1.39, "optB88-vdW": -1.46, "RPBE": -0.91, "range": "0.55 eV, 43% of their mean size (0.11 eV without RPBE)", "signs": "agree"}, "in_rev-vdW-DF2": {"bonded": "Al to 3 Rh", "bonds_to_the_slab_Å": {"Al1–Rh(s)": [2.47, 2.48, 2.48]}, "own_bonds_Å": {"Al1–C2": 1.96, "C2–H3": 1.1, "C2–H4": 1.1, "C2–H5": 1.1}, "bader_charge_e": 1.25, "bader_charges_e": {"Al1": 1.92, "C2": -0.73, "H3": 0.02, "H4": 0.02, "H5": 0.02}, "work_function_eV": {"clean": 5.43, "with_it": 5.08}, "d_band_centre_of_the_bonded_atoms_when_clean_eV": -1.77, "largest_move_of_a_slab_atom_Å": 0.06, "wavenumbers_cm-1": "60 66 82 141 143 248 630 631 643 1153 1391 1391 2935 3021 3021", "poses_and_their_eV_above_it_on_the_structures_mesh": [["Al to 3 Rh", 0.0], ["Al to 3 Rh", 0.04]], "structure_Å": "Al1 0.00 0.00 1.92; C2 0.00 0.00 3.87; H3 -0.99 0.30 4.26; H4 0.75 0.71 4.25; H5 0.23 -1.00 4.25; Rh(s) -0.01 1.61 0.03; Rh(s) 1.39 -0.80 0.03; Rh(s) -1.40 -0.80 0.03"}, "run_times": ["a search for a fragment's poses with the learned potential PET-MAD (69 atoms): 136 s on 16 vCPUs (AMD EPYC).", "relaxations with a learned potential, and not DFT (69 atoms): 12 s on one shared H100.", "rev-vdW-DF2 relaxation of a slab, 3 runs (64 to 69 atoms): 27 to 302 s each on 16 vCPUs (AMD EPYC, Intel Xeon).", "rev-vdW-DF2 single point on a slab, with a search for lower electronic states, 3 runs (64 to 69 atoms): 18 to 328 s each on 16 vCPUs (AMD EPYC).", "r²SCAN+rVV10 single point on a slab, with a search for lower electronic states, 2 runs (64 to 69 atoms): 101 to 482 s each on 16 vCPUs (AMD EPYC, Intel Xeon).", "optB88-vdW single point on a slab, with a search for lower electronic states, 2 runs (64 to 69 atoms): 40 to 86 s each on 16 vCPUs (AMD EPYC).", "RPBE single point on a slab, with a search for lower electronic states, 2 runs (64 to 69 atoms): 29 to 150 s each on 16 vCPUs (AMD EPYC, Intel Xeon).", "rev-vdW-DF2 force constants of an adsorbate by finite differences in the DFT code (69 atoms): 420 s on 16 vCPUs (AMD EPYC)."]}